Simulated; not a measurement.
{"property": "hyperfine couplings of a paramagnetic defect, as ESR and ENDOR would see them", "host": "zinc-blende InP", "formula": "InP", "defect": "Si on a site of In next to a vacancy of P", "symbol": "Si_In–v_P", "charge": 1, "spin_S": "1/2", "method": "Every coupling is calculated by DFT, and not measured, in the plane-wave PAW program VASP 6.6.1 (a patched build), with the tensors as in Szász, Hornos, Marsman and Gali (Phys. Rev. B 88, 075202). Each is under its method's name: the screened hybrid HSE06; DD-PBE0, an unscreened hybrid with a share of 1/ε∞ = 0.103 of exact exchange (with ε∞ from r²SCAN in our DFT code); the meta-GGA r²SCAN; or the GGA PBEsol. With less exact exchange a trapped carrier tends to spread further. The cell has 216 sites, on r²SCAN's lattice from our DFT code, with one mean-value k-point, a cutoff of 280 eV and the PAW files In, P_GW and Si_GW. The starting structure and the spin came from an earlier search over sites, shapes and spins, in r²SCAN and HSE06 in our DFT code. HSE06 relaxed it at that spin, aiming at forces under 0.05 eV/Å. Each method was then made self-consistent at that one structure and spin, from HSE06's orbitals. To show the one k-point's error, which is probably smaller in the hybrids, PBEsol was also run on a 2×2×2 Monkhorst–Pack mesh. It leaves out the frozen core's polarisation at In, P and Si. No quadrupole coupling is given for In, as the field gradient there depends too much on the PAW file or on spin–orbit coupling. The calculation is scalar-relativistic, with no spin–orbit coupling, and so has no g shift and no orbital term. It has no vibrations either. Nuclear spins, moments and abundances are from EasySpin's table, after Stone (IAEA INDC(NDS)-0658 and 0650).", "lab_check": "For nuclei other than transition-metal guests' own, the method passed its check against 73 measured couplings of 45 centres: HSE06's median error in a coupling's size was 7%, with 65 within 30%. DD-PBE0's was 7%, r²SCAN's 10% and PBEsol's 19%. HSE06's median error in 16 measured quadrupole couplings' sizes was 8%, and 58 of 71 centres had the point group of their source's model. Signs weren't checked, and many of the measured values were read from abstracts or from others' tables. Another 8 measured centres have no finished calculation.", "known_error": "In tests in HSE06 on a few centres, the largest coupling of the atom with the most spin changed by up to 7% in a cell twice as large (5 centres, in SiC, AlN, Si₃N₄ and HfO₂), by up to 3% with a higher cutoff and finer grids (9 centres), and by under 1% when relaxed further (10). In the first two of those tests, weaker couplings changed by up to 11% and 6%. All of those were at the Γ point. For five more centres in smaller cells of InGaZnO₄, In₂O₃ and ZnO, three of them at a mean-value point, the higher cutoff and finer grids changed none by over 4%. In narrower gaps the spin reaches further, and the errors are larger: for Se⁺ in Si, in PBEsol, 512 sites on a mesh changed the nearest Si's coupling by about 20%, and a weaker one by over a factor of two. Each PAW file was tested on a few small radicals or free ions, against all-electron X2C in PySCF in the same functional, with the coupling's operator by our own code. Each isotope below has VASP's error in a for the worst test with s-like spin, and for the worst with pure p or d spin, whose a comes from polarisation alone, where there was such a test. Those errors are percentages of the all-electron HSE06 value, and a positive one lies on the side away from zero. With p or d spin, much of r²SCAN's and PBEsol's difference from HSE06 in a is this error in the core's treatment, so b and the atoms' spins compare the functionals more fairly. The field gradients weren't tested in that way. Quadrupole couplings of B, Zn, Ga, Ge and In may be somewhat off. Searching 61 defects again, with three times the random moves, found a lower state at 7 of their 183 stable charges (4%).", "definitions": "Couplings are for H = S·A·I, with the state's whole spin S, and include the sign of the isotope's magnetic moment. The isotropic part a is the contact term. The axial part b is half of the dipolar principal value of largest size, so an axial tensor has a + 2b along its axis and a − b across it. At g = 2, 28.0 MHz splits a line by 1 mT. Vzz is the electric field gradient's principal value of largest size, and η is |Vxx − Vyy|/|Vzz|. In the methods other than HSE06, b and Vzz are from the principal values whose axes lie nearest to HSE06's. An atom's spin is the net spin, in electrons, of all the space that is nearer to it than to any other atom, so a vacancy's is shared among its neighbours. The parts by angular momentum are those within its PAW sphere, which misses much of a diffuse orbital and can take in some of a neighbour's. Places are in Å from the defect's middle. They and the axes are in the Cartesian frame of the primitive cell below. A small v is a vacancy.", "structure_in_HSE06": {"in_words": "One Si lies on a 4-fold site of In, with 3 P at 2.28 Å. A 4-fold site of P is empty, 2.78 Å from the Si. Of the host's other atoms, these have drawn together: In–In from 4.18 to 3.22 Å.", "atoms_as_element_x_y_z_spin": ["Si 0.80 -0.80 0.80 0.52", "In -2.20 -0.30 -1.98 0.02", "In -2.20 1.98 0.30 0.02", "P 2.07 -2.07 -0.60 0.06", "P 2.07 0.61 2.07 0.06", "P -0.61 -2.07 2.06 0.06", "In 0.78 2.46 -2.46 0.00"]}, "spin_on_all_atoms_by_element": {"HSE06": {"In": 0.17, "P": 0.3, "Si": 0.52}, "DD-PBE0": {"In": 0.18, "P": 0.33, "Si": 0.49}, "r²SCAN": {"In": 0.17, "P": 0.31, "Si": 0.52}, "PBEsol": {"In": 0.21, "P": 0.36, "Si": 0.44}, "PBEsol on the mesh": {"In": 0.19, "P": 0.39, "Si": 0.42}}, "isotopes": {"²⁹Si": {"I": "1/2", "γ/2π_MHz/T": -8.465, "natural_abundance_percent": 4.6832, "tests_on_radicals": {"with s-like spin": {"all_electron_a_in_HSE06_MHz": -416, "VASP's_error_percent": {"HSE06": 1, "r²SCAN": -5, "PBEsol": 2}}, "with pure p spin": {"all_electron_a_in_HSE06_MHz": -145, "VASP's_error_percent": {"HSE06": 3, "r²SCAN": -15, "PBEsol": 8}}, "VASP's_error_in_b_in_HSE06_percent": -1}}, "¹¹⁵In": {"I": "9/2", "γ/2π_MHz/T": 9.386, "Q_barn": 0.77, "natural_abundance_percent": 95.71, "tests_on_radicals": {"with s-like spin": {"all_electron_a_in_HSE06_MHz": 3007, "VASP's_error_percent": {"HSE06": -1, "r²SCAN": 1, "PBEsol": 4}}, "with pure p spin": {"all_electron_a_in_HSE06_MHz": -489, "VASP's_error_percent": {"HSE06": 8, "r²SCAN": 53, "PBEsol": 2}}, "VASP's_error_in_b_in_HSE06_percent": 2}}, "³¹P": {"I": "1/2", "γ/2π_MHz/T": 17.251, "natural_abundance_percent": 100.0, "tests_on_radicals": {"with s-like spin": {"all_electron_a_in_HSE06_MHz": 1159, "VASP's_error_percent": {"HSE06": 2, "r²SCAN": -4, "PBEsol": 3}}, "with pure p spin": {"all_electron_a_in_HSE06_MHz": 131, "VASP's_error_percent": {"HSE06": 14, "r²SCAN": -21, "PBEsol": 31}}, "VASP's_error_in_b_in_HSE06_percent": -1}}}, "about_the_shells": "No symmetry was imposed on the runs. The approximate point group has those of the crystal's operations that keep the nearby atoms within 0.07 Å (0.2 Å in a flexible network, if its bonds match), and the main spins and their couplings within 15%, in HSE06 or on a mesh if one was run. Spins and tensors are averaged over it, since the supercell and its k-point often have less symmetry than the defect. Where they split like nuclei by more than that, the group found is too low. A shell is the nuclei of one element that lie about as far from the defect's middle and whose principal values match within about 5% of the largest, by symmetry or by chance. Its values are their mean, and its place, neighbours and axis are those of one of them. Only the defect's own atoms, those with the most spin and the most strongly coupled are given, and none that lies nearly as close to the defect's image in the next cell. The values are for one frozen structure, whose spin can be gathered on fewer atoms than ESR finds. A real centre that hops or tunnels between like distortions shows their average, and one on another of the host's sites may differ.", "approximate_point_group": "Cs", "shells": [{"nucleus": "²⁹Si", "count": 1, "role": "the defect's own and the one with the most spin in HSE06", "place_Å": "0.80 -0.80 0.80", "neighbours": "3 P at 2.28 Å", "spin_on_each_atom": {"HSE06": 0.522, "DD-PBE0": 0.488, "r²SCAN": 0.515, "PBEsol": 0.436, "PBEsol on the mesh": 0.421}, "spin_in_its_sphere_in_HSE06": {"s": 0.056, "p": 0.158}, "isotropic_a_MHz": {"HSE06": -499, "DD-PBE0": -463, "r²SCAN": -535, "PBEsol": -436, "PBEsol on the mesh": -430}, "axial_b_MHz": {"HSE06": -53.2, "DD-PBE0": -49.2, "r²SCAN": -52.1, "PBEsol": -42.9, "PBEsol on the mesh": -41.5}, "principal_values_in_HSE06_MHz": [-606, -446, -446], "axis_of_b_in_HSE06": "0.57 -0.58 0.58"}, {"nucleus": "¹¹⁵In", "count": 2, "place_Å": "-2.20 1.98 0.30", "from_the_nearest_atom_with_the_most_spin_Å": 4.13, "neighbours": "3 P at 2.59 to 2.67 Å and 1 In at 3.22 Å", "spin_on_each_atom": {"HSE06": 0.025, "DD-PBE0": 0.025, "r²SCAN": 0.023, "PBEsol": 0.026, "PBEsol on the mesh": 0.03}, "spin_in_its_sphere_in_HSE06": {"s": 0.008, "p": 0.007, "d": 0.003}, "isotropic_a_MHz": {"HSE06": 229, "DD-PBE0": 230, "r²SCAN": 247, "PBEsol": 230, "PBEsol on the mesh": 267}, "axial_b_MHz": {"HSE06": 7.35, "DD-PBE0": 6.71, "r²SCAN": 7.89, "PBEsol": 5.96, "PBEsol on the mesh": 7.12}, "principal_values_in_HSE06_MHz": [243, 224, 218], "axis_of_b_in_HSE06": "-0.09 0.50 0.86"}, {"nucleus": "¹¹⁵In", "count": 2, "place_Å": "3.65 -3.65 0.74", "from_the_nearest_atom_with_the_most_spin_Å": 4.03, "neighbours": "4 P at 2.54 to 2.61 Å", "spin_on_each_atom": {"HSE06": 0.028, "DD-PBE0": 0.028, "r²SCAN": 0.028, "PBEsol": 0.029, "PBEsol on the mesh": 0.028}, "spin_in_its_sphere_in_HSE06": {"s": 0.007, "p": 0.022, "d": 0.004}, "isotropic_a_MHz": {"HSE06": 165, "DD-PBE0": 173, "r²SCAN": 173, "PBEsol": 192, "PBEsol on the mesh": 166}, "axial_b_MHz": {"HSE06": 14.5, "DD-PBE0": 14.1, "r²SCAN": 14.7, "PBEsol": 13.3, "PBEsol on the mesh": 13.4}, "principal_values_in_HSE06_MHz": [194, 152, 150], "axis_of_b_in_HSE06": "0.52 -0.53 0.67"}, {"nucleus": "¹¹⁵In", "count": 1, "place_Å": "0.73 -3.64 3.64", "from_the_nearest_atom_with_the_most_spin_Å": 4.02, "neighbours": "4 P at 2.54 to 2.60 Å", "spin_on_each_atom": {"HSE06": 0.027, "DD-PBE0": 0.027, "r²SCAN": 0.026, "PBEsol": 0.027, "PBEsol on the mesh": 0.026}, "spin_in_its_sphere_in_HSE06": {"s": 0.007, "p": 0.021, "d": 0.004}, "isotropic_a_MHz": {"HSE06": 152, "DD-PBE0": 160, "r²SCAN": 160, "PBEsol": 178, "PBEsol on the mesh": 152}, "axial_b_MHz": {"HSE06": 13.8, "DD-PBE0": 13.4, "r²SCAN": 13.9, "PBEsol": 12.6, "PBEsol on the mesh": 12.5}, "principal_values_in_HSE06_MHz": [180, 139, 137], "axis_of_b_in_HSE06": "0.66 -0.53 0.53"}, {"nucleus": "³¹P", "count": 3, "place_Å": "2.07 0.61 2.07", "from_the_nearest_atom_with_the_most_spin_Å": 2.28, "neighbours": "1 Si at 2.28 Å and 3 In at 2.61 to 2.62 Å", "spin_on_each_atom": {"HSE06": 0.058, "DD-PBE0": 0.059, "r²SCAN": 0.056, "PBEsol": 0.058, "PBEsol on the mesh": 0.059}, "spin_in_its_sphere_in_HSE06": {"s": 0.004, "p": 0.023, "d": 0.004}, "isotropic_a_MHz": {"HSE06": 66.4, "DD-PBE0": 65.7, "r²SCAN": 81.1, "PBEsol": 69.4, "PBEsol on the mesh": 71.0}, "axial_b_MHz": {"HSE06": 18.2, "DD-PBE0": 18.2, "r²SCAN": 17.8, "PBEsol": 16.8, "PBEsol on the mesh": 17.2}, "principal_values_in_HSE06_MHz": [103, 50.6, 45.6], "axis_of_b_in_HSE06": "0.71 0.12 0.70"}, {"nucleus": "³¹P", "count": 2, "place_Å": "-3.75 0.82 -3.72", "from_the_nearest_atom_with_the_most_spin_Å": 6.62, "neighbours": "4 In at 2.54 to 2.59 Å", "spin_on_each_atom": {"HSE06": 0.017, "DD-PBE0": 0.018, "r²SCAN": 0.019, "PBEsol": 0.018, "PBEsol on the mesh": 0.023}, "spin_in_its_sphere_in_HSE06": {"s": 0.002, "p": 0.008}, "isotropic_a_MHz": {"HSE06": 47.7, "DD-PBE0": 48.4, "r²SCAN": 52.6, "PBEsol": 53.2, "PBEsol on the mesh": 45.6}, "axial_b_MHz": {"PBEsol on the mesh": 7.49}, "principal_values_in_HSE06_MHz": [58.6, 42.6, 42.0], "axis_of_b_in_HSE06": "0.61 -0.44 0.66"}, {"nucleus": "³¹P", "count": 2, "place_Å": "5.09 0.79 5.10", "from_the_nearest_atom_with_the_most_spin_Å": 6.28, "neighbours": "4 In at 2.55 to 2.57 Å", "spin_on_each_atom": {"HSE06": 0.018, "DD-PBE0": 0.019, "r²SCAN": 0.02, "PBEsol": 0.02, "PBEsol on the mesh": 0.022}, "spin_in_its_sphere_in_HSE06": {"s": 0.002, "p": 0.009}, "isotropic_a_MHz": {"HSE06": 32.3, "DD-PBE0": 33.9, "r²SCAN": 37.1, "PBEsol": 40.3, "PBEsol on the mesh": 33.5}, "axial_b_MHz": {"HSE06": 6.02, "DD-PBE0": 6.3, "r²SCAN": 6.34, "PBEsol": 6.31, "PBEsol on the mesh": 7.22}, "principal_values_in_HSE06_MHz": [44.3, 26.5, 26.0], "axis_of_b_in_HSE06": "0.62 0.45 0.63"}, {"nucleus": "³¹P", "count": 1, "place_Å": "-0.79 -5.09 5.09", "from_the_nearest_atom_with_the_most_spin_Å": 6.27, "neighbours": "4 In at 2.55 to 2.57 Å", "spin_on_each_atom": {"HSE06": 0.018, "DD-PBE0": 0.019, "r²SCAN": 0.02, "PBEsol": 0.021, "PBEsol on the mesh": 0.021}, "spin_in_its_sphere_in_HSE06": {"s": 0.002, "p": 0.009}, "isotropic_a_MHz": {"HSE06": 29.3, "DD-PBE0": 30.6, "r²SCAN": 34.0, "PBEsol": 36.5, "PBEsol on the mesh": 30.2}, "axial_b_MHz": {"HSE06": 6.19, "DD-PBE0": 6.53, "r²SCAN": 6.52, "PBEsol": 6.63, "PBEsol on the mesh": 6.99}, "principal_values_in_HSE06_MHz": [41.7, 23.3, 22.8], "axis_of_b_in_HSE06": "-0.45 -0.63 0.63"}], "agreement_between_methods": {"about": "Each is against HSE06. The overlap is 1 − Σ|s − s′|/Σ(|s| + |s′|) over all atoms, and is 1 where their spins are the same. The counts and the mean are over the shells above that have a principal value of 5 MHz or more in HSE06, and the mean is of the changes' sizes, in the principal value whose axis lies nearest to that of HSE06's largest.", "DD-PBE0": {"overlap_of_the_atoms'_spins": 0.97, "shells_with_the_same_sign_of_a": "8 of 8", "same_strongest_shell": true, "mean_change_in_the_largest_principal_value_percent": 3}, "r²SCAN": {"overlap_of_the_atoms'_spins": 0.98, "shells_with_the_same_sign_of_a": "8 of 8", "same_strongest_shell": true, "mean_change_in_the_largest_principal_value_percent": 9}, "PBEsol": {"overlap_of_the_atoms'_spins": 0.91, "shells_with_the_same_sign_of_a": "8 of 8", "same_strongest_shell": true, "mean_change_in_the_largest_principal_value_percent": 11}}, "host_crystal": {"space_group": "F-43m", "primitive_cell_Å": ["2.9534 -2.9534 0.0000", "-2.9534 0.0000 -2.9533", "2.9534 2.9534 0.0000"], "supercell_matrix": [[-3, -6, -3], [-3, 0, 3], [-3, 0, -3]], "nearest_image_Å": 17.7}, "run_times": ["a rough start in PBEsol or PBEsol+U, an HSE06 relaxation, and the couplings in HSE06 and then in the three other methods, and in PBEsol on a mesh, in VASP (215 atoms): 11,461 s on 32 vCPUs (AMD EPYC)."]}